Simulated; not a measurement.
{"formula": "Mg6CdZnO8", "space_group": "P4/mmm", "property": "refractive index and optical absorption", "method": {"name": "r²SCAN by independent particles, moved to HSE06's gap, without excitons, local fields, phonons or spin–orbit coupling", "program": "dft", "known_error": "In our tests on 54 crystals with direct gaps over 1.2 eV, it missed the refractive index measured below the gap by 3% on average, while Abbe numbers were about a quarter too high, and absorption near the edge was often only half the measured."}, "notes": ["The onsets share the error of HSE06's gap. In our tests on 31 oxides and halides of Zn, Cd, Ga, In, Ge, Sn or Sb, HSE06's gap was nearly always narrower than the measured one, by 0.55 eV on average.", "The remaining notes are on the crystal's structure and ground state.", "The gap of an oxide of Zn, Cd, In or tetravalent Sn in r²SCAN is often half the real one."], "structure": {"cell": {"a": 4.311, "c": 8.585}, "sites": [["Mg", "1a", 0, 0, 0], ["Mg", "1c", 0.5, 0.5, 0], ["Mg", "4i", 0, 0.5, 0.2446], ["Cd", "1b", 0, 0, 0.5], ["Zn", "1d", 0.5, 0.5, 0.5], ["O", "2e", 0, 0.5, 0.5], ["O", "2f", 0, 0.5, 0], ["O", "2g", 0, 0, 0.2336], ["O", "2h", 0.5, 0.5, 0.2478]], "relaxed_in": "r²SCAN", "starting_structure": "a calculated one from the Alexandria database"}, "values": {"refractive_index_at_long_wavelengths": 1.81, "electronic_permittivity": 3.27, "refractive_index_at_589_nm": 1.84, "refractive_index_at_589_nm_by_polarisation": {"across c": 1.84, "along c": 1.82}, "birefringence_at_long_wavelengths": 0.018, "birefringence_at_589_nm": 0.021, "abbe_number": 43, "onset_of_direct_absorption_at_1_per_μm_eV": 4.86, "onset_above_band_gap_eV": 1.91, "onset_of_direct_absorption_at_10_per_μm_eV": 5.51, "direct_absorption_at_589_nm_per_μm": 0, "efficiency_of_an_ideal_solar_cell_0.5_μm_thick_by_direct_absorption_percent": 0.0}, "ground_state": {"method": "r²SCAN", "program": "dft", "energy_above_hull_meV_per_atom": 77, "magnetic_order": "none"}, "notes_on_the_results": {"notes": ["Every transition is moved up by 0.93 eV, which makes the least direct gap 4.84 eV, as in HSE06. The band gap in HSE06 is 2.95 eV, and without phonons nothing is absorbed between the two.", "The transition across r²SCAN's least direct gap, at Γ, is allowed: its Kane energy 2|p|²/m is 4.59 eV, as a mean over polarisations (6.9 across c and 0.00 along c). That is summed over the 2 transitions within about 0.03 eV of the lowest. Another strong transition lies only 0.12 eV higher, and isn't counted.", "Some polarisation reaches 1 per μm at 4.85 eV, and at 4.96 eV all of them do, a spread of 0.11 eV. By axis, it is first reached at 4.85 eV across c and 4.96 eV along c.", "Up to 12 eV, the mean ε₂, smoothed, has peaks of 2.1 at 6.7 eV and 3.2 at 10.0 eV.", "Sunlight (AM1.5G) offers 2.1 mA/cm² above the band gap of 2.95 eV, of which a film 500 nm thick on a mirror, with no reflection at its front, absorbs 0.0 by direct transitions. With only the radiative loss of a perfect absorber with that gap, a film's efficiency would be 0.0%."]}, "run_times": {"this_property": ["HSE06 single point (16 atoms, 64 k-points): 18 s on 16 vCPUs (AMD EPYC).", "r²SCAN single point with independent-particle optics, 2 runs (16 atoms, 100 k-points): 7 s (1 k-point for the optics, 25 empty bands) and 1.7 min (40 empty bands) on 4 vCPUs (AMD EPYC).", "Together these used 12 vCPU-minutes."]}}